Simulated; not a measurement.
{"formula": "In4SeS3", "space_group": "Pmn2_1", "property": "large polarons", "method": {"name": "r²SCAN+rVV10, by Fröhlich's model and Feynman's solution of it, from the band masses, the Born charges and the vibrations at Γ, with the response to a field in r²SCAN", "program": "dft", "known_error": "In our tests on six simple semiconductors and halides, the electrons' coupling lay within 20% of the value that follows from measurements in five (listed by Devreese, arXiv:cond-mat/0004497) and was half of it in CuCl (whose measured phonon we took from memory), and holes, edges of d or f bands and compounds of Pb, Bi or Po weren't tested."}, "notes": ["Spin–orbit coupling is left out. Where an edge is made of the levels of In or Se, other than s levels, it can change that carrier's mass severalfold, and the other values change with the mass.", "Masses are in electron masses, at the polar phonons' energy from each band edge, and α is the Fröhlich coupling. The model leaves out short-range forces, which can trap a carrier whatever its α.", "Here k is in the reciprocal vectors of the cell that is given."], "caution": "Some of these results are doubtful; see the notes after them.", "values": {"electron_frohlich_coupling": 1.15, "electron_polaron_binding_meV": 28, "electron_polaron_mass_m_e": 0.55, "hole_frohlich_coupling": null, "hole_polaron_binding_meV": null, "hole_polaron_mass_m_e": null, "mean_longitudinal_polar_phonon_meV": 23}, "structure": {"cell": {"a": 7.869, "b": 9.598, "c": 6.394}, "sites": [["In", "2a", 0, 0.1213, 0], ["In", "2a", 0, 0.8678, 0.4901], ["In", "4b", 0.2256, 0.3443, 0.4647], ["Se", "2a", 0, 0.8606, 0.8985], ["S", "2a", 0, 0.1163, 0.3907], ["S", "4b", 0.2443, 0.2649, 0.8924]], "relaxed_in": "r²SCAN+rVV10", "starting_structure": "a calculated one from the Alexandria database"}, "ground_state": {"method": "r²SCAN+rVV10", "program": "dft", "energy_above_hull_meV_per_atom": 143, "magnetic_order": "none"}, "notes_on_the_results": {"notes": ["ε∞ is 6.54 and ε₀ is 11.7, and 1/ε∞ − 1/ε₀, as a mean over directions, is 0.0664. The longitudinal polar modes that screen most lie between 14 and 41 meV.", "Electrons, at the zone-boundary point k = (0, 0.5, 0): the conductivity mass is 0.44, and α uses ⟨√m⟩² = 0.47. Summed over the polar modes, α is 1.15, and with a mean phonon of 24 meV the length √(ħ/2mω) is 18.5 Å. The polaron is bound by 27.7 meV, and its mass is 0.55. By direction and band, the masses run from about 0.29 to 0.92 or more, so one mass stands for them only roughly.", "Holes, at Γ: the conductivity mass is 0.95, and α uses ⟨√m⟩² = 1.1. Summed over the polar modes, α is 1.78, and with a mean phonon of 24 meV the length √(ħ/2mω) is 12.1 Å. The polaron is bound by 43.0 meV, and its mass is 1.4. With the band's anisotropy, the coupling is taken to add to the polaron's mass as α = 2.04 would in a round band. By direction and band, the masses run from about 0.48 to 2.4 or more, so one mass stands for them only roughly. None of these numbers for the holes counts as a value, since in r²SCAN+rVV10 another valley at a point near k = (0, 0, 0.48), or a flat stretch of the band, lies within 0.05 eV of their edge, and the model leaves that out.", "The lowest vibration at Γ, at 20 cm⁻¹, is too near zero to tell whether the crystal would distort.", "In this method a strain lowers the structure's energy, so it is mechanically unstable, and these values are for it undistorted.", "With so narrow a calculated gap, ε∞ and a light band's mass can be far off, and the polarons' values with them.", "The remaining notes are on the crystal's structure and ground state.", "At its size, the gap in r²SCAN+rVV10 is typically 20 to 40% too narrow, by our tests, and can be under half the real one."]}, "run_times": {"this_property": ["r²SCAN+rVV10 finite-difference Γ-point phonons with their ground state (16 atoms, 54 k-points): 5.0 min on 16 vCPUs (Intel Xeon).", "r²SCAN DFPT permittivity and Born charges with their ground state (16 atoms, 54 k-points, 128-point k-mesh for the density and further k-points of its own for the field's response): 98 s on 16 vCPUs (AMD EPYC).", "r²SCAN+rVV10 single point with band energies, 5 runs (16 atoms, 24 k-points): from 10 s (bands at 21 k-points) to 24 s (bands at 56 k-points) on 16 vCPUs (AMD EPYC), summing to 86 s.", "Together these used 2.2 vCPU-hours."]}}